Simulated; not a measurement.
{"material": "Pm-3n Mo₃Ga(100) on Pm-3m MgAg(100)", "family": "joints between two conductors", "design": {"substrate": "MgAg", "film": "Mo3Ga", "fit": 1}, "method": "One abrupt interface between two stoichiometric slabs in vacuum, at 0 K, with the film strained to the substrate. Indices are on the axes of each space group's standard setting. Each crystal was relaxed beforehand in r²SCAN+rVV10 in VASP. The learned potential PET-MAD ranked its faces and endings, and with D3 chose the arrangement, and but for magnetic metals and some other magnets set the film's thinning and inner displacements and each slab's far face, which DFT holds as they are. r²SCAN+rVV10 in our DFT code (PAW, 480 eV, dipole correction) relaxed up to 6 Å on each side of the interface, and the same atoms of each slab alone, for up to three pairs of endings. The values are those of the pair with the highest work of separation less the cost of its two cuts, which is the potential's less what the bare slabs gain in DFT.", "check_against_measurements": {"summary": "The works were compared with published values for 30 pairs. The 6 pairs of solid elements, whose values rest on estimated surface energies, were 0.27 J/m² off (root mean square), but the 24 of a metal on a carbide, nitride or boride, mostly measured as liquid drops and then raised by 28% (the median by which the solid metals' calculated surface energies exceed their liquids' measured surface tensions), were 1.3 J/m² too high on average, and their differences hardly beat predicting none (1.15 against 1.26 J/m²). The work functions of 41 faces, nearly all of elements, were 0.31 eV off, and 0.11 eV too low on average. Works between other compounds, and the distance, are unchecked. About a fifth of the library was added after this comparison: most of its magnets, ordered alloys and semimetals, every crystal of over 24 atoms, and those with Pr, Nd or a noble gas.", "properties": {"work of separation": {"bar": "missed, with an error in a change of 1.18 J/m², against a bar of 0.45 and 1.44 for predicting no change", "least_change_taken_as_resolved": "1.45 J/m²"}, "contact potential": {"bar": "missed, with an error in a change of 0.41 eV, against a bar of 0.30 and 0.82 for predicting no change", "least_change_taken_as_resolved": "0.45 eV"}}}, "warnings": ["Nothing tests how far the two crystals would react in time, or whether this interface could be grown. Other faces, endings or oxygen contents can give very different values."], "substrate": {"formula": "MgAg", "space_group": "Pm-3m", "lattice_lengths_A": [3.286, 3.286, 3.286], "face": "(100)", "cells_in_the_ending": 1, "outer_planes_before_relaxing": "Ag, Mg at 1.6 Å", "on_the_relaxed_bare_face": "each element's outermost atom lies at a depth of 0.0 Å for Ag and 1.5 Å for Mg", "bare_work_function_eV": 4.25}, "film": {"formula": "Mo3Ga", "space_group": "Pm-3n", "lattice_lengths_A": [4.935, 4.935, 4.935], "face": "(100)", "cells_in_the_ending": 1, "outer_planes_before_relaxing": "Mo₂Ga, Mo at 1.2 Å, Mo₂Ga at 2.5 Å", "on_the_relaxed_bare_face": "each element's outermost atom lies at a depth of 0.0 Å for Ga and 0.3 Å for Mo", "note": "The lattice lengths are the unstrained crystal's, and the bare levels the strained film's.", "bare_work_function_eV": 4.75}, "fit": "4 cells of Mo₃Ga(100) on 9 of MgAg(100), with [001] along [010], in 97.2 Å² and 152 atoms; the film is strained by −0.1% and −0.1% in the plane and +0.2% along its normal", "values": {"work_of_separation_J_per_m2": 2.72, "shortest_distance_across_A": 2.54, "contact_potential_eV": 0.49}, "standard_errors": {"work_of_separation_J_per_m2": 0.01, "contact_potential_eV": 0.29, "shortest_distance_across_A": 0.03}, "definitions": {"work_of_separation_J_per_m2": "The energy to part the interface into two relaxed slabs, with the film still strained.", "shortest_distance_across_A": "The shortest distance between an atom of the substrate and one of the film.", "contact_potential_eV": "The film's work function less the substrate's, on the bare faces that join.", "standard_errors": "Rough allowances for tied endings, a field in a slab, charge in r²SCAN's bands or a semimetal's gap on the k-mesh. They aren't statistical, and leave out the method's own error."}, "search": ["the learned potential PET-MAD, with D3's dispersion, relaxed 32 placings of 4 pairs of endings, and has a work of separation of 2.89 J/m² for this one", "MgAg ends, before relaxing and in one cell of its face, in Ag, Mg at 1.6 Å", "Mo₃Ga ends, before relaxing and in one cell of its face, in Mo₂Ga, Mo at 1.2 Å, Mo₂Ga at 2.5 Å"], "other_endings": ["in the same DFT with Mo₃Ga ending in Mo, Mo₂Ga at 1.2 Å, Mo at 2.5 Å, which ranks 0.04 J/m² behind: contact potential −0.09 eV and work of separation 2.70 J/m², with a bare work function of 4.16 eV for Mo₃Ga and Mo–Ag nearest across (its joined cell's furthest atom, of Ag, moved 0.96 Å)", "in the same DFT with MgAg ending in Mg, Ag at 1.6 Å, which ranks 0.41 J/m² behind: contact potential +1.25 eV and work of separation 2.32 J/m², with a bare work function of 3.50 eV for MgAg and Ga–Mg nearest across (its joined cell's furthest atom, of Ag, moved 1.03 Å)", "another pair of endings ties with the first, in this ranking or in the potential's alone, so its values could have come first"], "bonding": "shortest distance across 2.54 Å (Ga–Ag, the film's atom first); contacts within 1.17 times their covalent radii and 0.7 Å of both atoms' shortest: Ga–Ag 6.2 per nm² at 2.54–2.72 Å, Mo–Ag 22.6 per nm² at 2.68–3.17 Å, Mo–Mg 2.1 per nm² at 3.14 Å", "structure": {"cell_A": [[9.857, 0.0, 0.0], [0.0, 9.857, 0.0], [0.0, 0.0, 38.4]], "symbols": "Mg Ag Mg Ag Mg Ag Mg Ag Mg Ag Mg Ag Mg Ag Mg Ag Mg Ag Mg Ag Mg Ag Mg Ag Mg Ag Mg Ag Mg Ag Mg Ag Mg Ag Mg Ag Mg Ag Mg Ag Mg Ag Mg Ag Mg Ag Mg Ag Mg Ag Mg Ag Mg Ag Mg Ag Mg Ag Mg Ag Mg Ag Mg Ag Mg Ag Mg Ag Mg Ag Mg Ag Mo Mo Mo Ga Mo Mo Mo Ga Mo Mo Mo Ga Mo Mo Mo Ga Mo Mo Mo Ga Mo Mo Mo Ga Mo Mo Mo Ga Mo Mo Mo Ga Mo Mo Mo Ga Mo Mo Mo Ga Mo Mo Mo Ga Mo Mo Mo Ga Mo Mo Mo Ga Mo Mo Mo Ga Mo Mo Mo Ga Mo Mo Mo Ga Mo Mo Mo Ga Mo Mo Mo Ga Mo Mo Mo Ga Mo Mo Mo Ga", "substrate_atoms": 72, "positions_from_the_learned_potential_A": [[9.86, 9.86, 7.08], [1.64, 1.64, 8.62], [0.0, 9.86, 10.29], [1.64, 1.64, 11.89], [0.0, 0.0, 13.53], [1.47, 1.72, 15.31], [9.86, 0.0, 17.12], [2.17, 1.13, 18.75], [9.86, 3.29, 7.08], [1.64, 4.93, 8.62], [0.0, 3.29, 10.29], [1.64, 4.93, 11.89], [0.0, 3.29, 13.53], [1.47, 4.83, 15.28], [9.85, 3.29, 17.6], [2.17, 5.49, 18.75], [9.86, 6.57, 7.08], [1.64, 8.22, 8.62], [0.0, 6.57, 10.29], [1.64, 8.21, 11.89], [0.0, 6.57, 13.53], [1.56, 8.23, 15.16], [9.86, 6.57, 17.07], [2.06, 8.22, 18.0], [3.29, 9.86, 7.08], [4.93, 1.64, 8.62], [3.29, 9.86, 10.29], [4.93, 1.64, 11.89], [3.29, 0.0, 13.53], [4.93, 1.84, 15.18], [3.36, 0.11, 16.53], [4.93, 1.85, 18.11], [3.29, 3.29, 7.08], [4.93, 4.93, 8.62], [3.29, 3.29, 10.29], [4.93, 4.93, 11.89], [3.29, 3.29, 13.53], [4.93, 4.74, 15.17], [2.94, 3.3, 17.07], [4.93, 4.78, 18.09], [3.29, 6.57, 7.08], [4.93, 8.22, 8.62], [3.29, 6.57, 10.29], [4.93, 8.21, 11.89], [3.29, 6.57, 13.53], [4.93, 8.21, 15.05], [3.32, 6.46, 16.5], [4.93, 8.15, 17.99], [6.57, 9.86, 7.08], [8.21, 1.64, 8.62], [6.57, 9.86, 10.29], [8.21, 1.64, 11.89], [6.57, 0.0, 13.53], [8.38, 1.72, 15.31], [6.5, 0.11, 16.54], [7.68, 1.13, 18.76], [6.57, 3.29, 7.08], [8.21, 4.93, 8.62], [6.57, 3.29, 10.29], [8.21, 4.93, 11.89], [6.57, 3.29, 13.53], [8.39, 4.83, 15.28], [6.91, 3.29, 17.07], [7.69, 5.48, 18.75], [6.57, 6.57, 7.08], [8.21, 8.22, 8.62], [6.57, 6.57, 10.29], [8.21, 8.21, 11.89], [6.57, 6.57, 13.53], [8.29, 8.23, 15.16], [6.53, 6.46, 16.5], [7.79, 8.22, 18.0], [7.4, 5.73, 31.32], [6.18, 3.36, 30.16], [8.61, 3.36, 30.16], [4.93, 5.82, 30.31], [7.4, 5.82, 29.03], [4.93, 4.59, 27.78], [4.93, 2.12, 27.78], [7.4, 3.35, 27.74], [7.4, 5.82, 26.51], [6.16, 3.35, 25.31], [8.63, 3.35, 25.31], [4.93, 5.82, 25.31], [7.4, 5.81, 24.04], [4.93, 4.59, 22.83], [4.93, 2.12, 22.84], [7.39, 3.36, 22.86], [7.39, 5.82, 21.55], [6.18, 3.35, 20.43], [8.65, 3.34, 20.49], [4.93, 5.87, 20.41], [2.47, 5.73, 31.32], [1.25, 3.36, 30.16], [3.68, 3.36, 30.16], [0.0, 5.82, 30.31], [2.47, 5.82, 29.03], [0.0, 4.59, 27.78], [0.0, 2.12, 27.78], [2.47, 3.35, 27.74], [2.47, 5.82, 26.51], [1.24, 3.35, 25.31], [3.7, 3.35, 25.31], [0.0, 5.82, 25.31], [2.47, 5.81, 24.04], [0.0, 4.59, 22.84], [0.0, 2.12, 22.85], [2.48, 3.36, 22.86], [2.47, 5.82, 21.55], [1.21, 3.35, 20.5], [3.68, 3.35, 20.43], [0.0, 5.83, 20.33], [7.4, 0.8, 31.32], [6.18, 8.29, 30.16], [8.61, 8.29, 30.16], [4.93, 0.89, 30.31], [7.4, 0.89, 29.03], [4.93, 9.52, 27.78], [4.93, 7.04, 27.78], [7.4, 8.28, 27.74], [7.4, 0.89, 26.51], [6.16, 8.28, 25.31], [8.63, 8.28, 25.31], [4.93, 0.89, 25.31], [7.4, 0.9, 24.05], [4.93, 9.52, 22.87], [4.93, 7.05, 22.86], [7.39, 8.28, 22.9], [7.39, 0.89, 21.56], [6.19, 8.29, 20.51], [8.64, 8.29, 20.55], [4.93, 0.85, 20.44], [2.47, 0.8, 31.32], [1.25, 8.29, 30.16], [3.68, 8.29, 30.16], [0.0, 0.89, 30.31], [2.47, 0.89, 29.03], [0.0, 9.52, 27.78], [0.0, 7.04, 27.78], [2.47, 8.28, 27.74], [2.47, 0.89, 26.51], [1.24, 8.28, 25.31], [3.7, 8.28, 25.31], [0.0, 0.89, 25.31], [2.47, 0.9, 24.05], [0.0, 9.53, 22.87], [0.0, 7.04, 22.87], [2.47, 8.28, 22.89], [2.47, 0.89, 21.55], [1.22, 8.29, 20.55], [3.67, 8.28, 20.51], [0.0, 0.88, 20.34]], "relaxed_positions_A": [[9.86, 9.86, 7.08], [1.64, 1.64, 8.62], [0.0, 9.86, 10.29], [1.64, 1.64, 11.89], [0.0, 0.0, 13.53], [1.48, 1.74, 15.29], [9.86, 0.02, 17.07], [2.14, 1.16, 18.79], [9.86, 3.29, 7.08], [1.64, 4.93, 8.62], [0.0, 3.29, 10.29], [1.64, 4.93, 11.89], [0.0, 3.29, 13.53], [1.47, 4.83, 15.27], [9.86, 3.3, 17.64], [2.14, 5.45, 18.78], [9.86, 6.57, 7.08], [1.64, 8.22, 8.62], [0.0, 6.57, 10.29], [1.64, 8.21, 11.89], [0.0, 6.57, 13.53], [1.56, 8.23, 15.18], [9.86, 6.57, 17.04], [2.05, 8.22, 18.05], [3.29, 9.86, 7.08], [4.93, 1.64, 8.62], [3.29, 9.86, 10.29], [4.93, 1.64, 11.89], [3.29, 0.0, 13.53], [4.93, 1.84, 15.2], [3.33, 0.12, 16.54], [4.93, 1.8, 18.16], [3.29, 3.29, 7.08], [4.93, 4.93, 8.62], [3.29, 3.29, 10.29], [4.93, 4.93, 11.89], [3.29, 3.29, 13.53], [4.93, 4.74, 15.2], [3.0, 3.3, 17.02], [4.93, 4.82, 18.15], [3.29, 6.57, 7.08], [4.93, 8.22, 8.62], [3.29, 6.57, 10.29], [4.93, 8.21, 11.89], [3.29, 6.57, 13.53], [4.93, 8.22, 15.08], [3.32, 6.47, 16.52], [4.93, 8.2, 18.02], [6.57, 9.86, 7.08], [8.21, 1.64, 8.62], [6.57, 9.86, 10.29], [8.21, 1.64, 11.89], [6.57, 0.0, 13.53], [8.38, 1.74, 15.29], [6.53, 0.12, 16.54], [7.72, 1.16, 18.79], [6.57, 3.29, 7.08], [8.21, 4.93, 8.62], [6.57, 3.29, 10.29], [8.21, 4.93, 11.89], [6.57, 3.29, 13.53], [8.38, 4.83, 15.27], [6.85, 3.3, 17.02], [7.72, 5.45, 18.78], [6.57, 6.57, 7.08], [8.21, 8.22, 8.62], [6.57, 6.57, 10.29], [8.21, 8.21, 11.89], [6.57, 6.57, 13.53], [8.3, 8.23, 15.18], [6.54, 6.47, 16.52], [7.81, 8.22, 18.05], [7.4, 5.71, 31.4], [6.18, 3.35, 30.24], [8.61, 3.35, 30.23], [4.93, 5.8, 30.38], [7.4, 5.8, 29.1], [4.93, 4.58, 27.86], [4.93, 2.1, 27.85], [7.4, 3.34, 27.81], [7.39, 5.8, 26.58], [6.16, 3.34, 25.38], [8.63, 3.34, 25.38], [4.93, 5.8, 25.38], [7.4, 5.8, 24.1], [4.93, 4.57, 22.91], [4.93, 2.11, 22.91], [7.39, 3.34, 22.92], [7.4, 5.81, 21.59], [6.15, 3.33, 20.48], [8.67, 3.33, 20.54], [4.93, 5.83, 20.5], [2.47, 5.71, 31.4], [1.25, 3.35, 30.24], [3.68, 3.35, 30.23], [0.0, 5.8, 30.38], [2.47, 5.8, 29.1], [0.0, 4.58, 27.86], [0.0, 2.1, 27.85], [2.47, 3.34, 27.81], [2.47, 5.8, 26.58], [1.23, 3.34, 25.38], [3.7, 3.34, 25.38], [0.0, 5.8, 25.38], [2.46, 5.8, 24.1], [0.0, 4.57, 22.92], [0.0, 2.1, 22.92], [2.47, 3.34, 22.92], [2.46, 5.81, 21.59], [1.19, 3.33, 20.54], [3.71, 3.33, 20.48], [0.0, 5.8, 20.42], [7.4, 0.78, 31.4], [6.18, 8.27, 30.24], [8.61, 8.28, 30.23], [4.93, 0.88, 30.38], [7.4, 0.87, 29.1], [4.93, 9.5, 27.86], [4.93, 7.03, 27.85], [7.4, 8.27, 27.81], [7.39, 0.87, 26.58], [6.16, 8.27, 25.38], [8.63, 8.27, 25.38], [4.93, 0.87, 25.38], [7.4, 0.88, 24.1], [4.93, 9.5, 22.93], [4.93, 7.03, 22.93], [7.39, 8.27, 22.95], [7.4, 0.86, 21.6], [6.16, 8.27, 20.55], [8.66, 8.27, 20.58], [4.93, 0.84, 20.51], [2.47, 0.78, 31.4], [1.25, 8.27, 30.24], [3.68, 8.28, 30.23], [0.0, 0.88, 30.38], [2.47, 0.87, 29.1], [0.0, 9.5, 27.86], [0.0, 7.03, 27.85], [2.47, 8.27, 27.81], [2.47, 0.87, 26.58], [1.23, 8.27, 25.38], [3.7, 8.27, 25.38], [0.0, 0.87, 25.38], [2.46, 0.88, 24.1], [0.0, 9.51, 22.93], [0.0, 7.02, 22.93], [2.47, 8.27, 22.95], [2.46, 0.86, 21.6], [1.2, 8.27, 20.58], [3.7, 8.27, 20.55], [0.0, 0.87, 20.43]], "largest_force_eV_per_A": 0.025}, "run_times": ["structure search with the learned potential PET-MAD and D3 (152 atoms): 233 s on 16 vCPUs (Intel Xeon).", "r²SCAN+rVV10 relaxation of a slab in our DFT code, 7 runs (72 to 152 atoms): 29 to 557 s each on 16 vCPUs (AMD EPYC, Intel Xeon).", "r²SCAN+rVV10 single point of a slab in our DFT code, 3 runs (152 atoms): 224 to 388 s each on 60 vCPUs (AMD EPYC, Intel Xeon).", "r²SCAN+rVV10 single point of a slab in our DFT code, 4 runs (72 to 80 atoms): 59 to 154 s each on 16 vCPUs (AMD EPYC, Intel Xeon)."]}